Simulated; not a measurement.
{"formula": "Sc4CN", "space_group": "P2/m", "property": "optical response and colour of a metal", "method": {"name": "r²SCAN", "program": "dft", "known_error": "In our tests on 21 metals, its reflectance near 633 nm missed the measured one by 4 percentage points in the median, but by 19 to 28 in copper, TiN and AuAl₂, and in an earlier test by 38 in VN."}, "notes": ["The spectrum is that of independent particles, without local fields or spin–orbit coupling. The free electrons' damping isn't calculated, but taken as 0.1 eV. The transitions between bands are smeared by 0.1 eV, and their lifetimes, which would smooth peaks and dips, are left out.", "A reflectance is a flat surface's at normal incidence, and the colour is that of its mirror reflection in daylight. They and ε are means over polarisations. The film is free-standing and has that mean ε, and the sunlight is AM1.5G. The sphere is far smaller than the wavelength, and a value for a range is a mean over photon energy. The dip is the lowest clear local minimum from 390 to 750 nm, and its place is only rough.", "These are the figures of the magnetic order that is given, and can change much with that order. The plasma energy and colour can be far off if the moments are false.", "The lowest plasmon is taken as the first energy at which ε₁ rises through zero with an ε₂ under 2, or under 5 if that zero is sharp. The strongest peak of energy loss can lie far higher. Over 8 eV ε₁ often grazes zero, so the plasmon can be many eV wide, and another zero could have counted. Its energy hasn't been tested against measurement."], "caution": "The crystal's structure or ground state is in some doubt; see the notes after the results.", "values": {"unscreened_plasma_energy_of_free_electrons_eV": 2.61, "least_unscreened_plasma_energy_over_polarisations_eV": 2.49, "polarisation_of_plasmon_and_onset": "in the direction in which the crystal conducts best", "lowest_plasmon_eV": 13.73, "interband_onset_eV": null, "reflectance_percent": {"450 nm": 26, "550 nm": 25, "633 nm": 28, "650 nm": 31}, "permittivity_at_633_nm": {"ε1": 2.4, "ε2": 4.7}, "dip_in_reflectance": {"wavelength_nm": 580, "reflectance_percent": 24}, "interband_ε2": {"0.5 eV": 7.3, "0.75 eV": 14, "1 eV": 24, "1.25 eV": 13, "1.5 eV": 13, "2 eV": 4.6, "3 eV": 6.3, "5 eV": 7.8}, "colour_CIELAB": {"L*": 58, "a*": 2, "b*": -2, "C*": 2}, "sunlight_absorbed_by_an_opaque_piece_percent": 62, "daylight_through_a_10_nm_film_percent": 58, "width_of_hyperbolic_range_eV": 0.0, "absorption_of_a_small_sphere_in_water_um2_per_um3": {"400 to 700 nm": 17, "700 to 1350 nm": 9.8}, "mean_interband_ε2_from_800_to_2500_nm": 15}, "structure": {"cell": {"a": 5.471, "b": 3.281, "c": 5.672, "beta": 90.06}, "sites": [["Sc", "2m", 0.2231, 0, 0.3356], ["Sc", "2n", 0.2266, 0.5, 0.8309], ["C", "1a", 0, 0, 0], ["N", "1f", 0, 0.5, 0.5]], "relaxed_in": "r²SCAN", "starting_structure": "a calculated one from the Alexandria database"}, "ground_state": {"method": "r²SCAN", "program": "dft", "energy_above_hull_meV_per_atom": 31, "magnetic_order": "antiferromagnetic"}, "notes_on_the_results": {"notes": ["The free electrons' plasma energy is 2.61 eV (2.8 at 12° from a, 2.5 at 12° from c and 2.5 along b). The plasmon is given for light polarised in the direction in which the crystal conducts best. That polarisation's ε₁ first rises through zero at 0.68 eV, but with an ε₂ of 8.0 that is too damped to count as a plasmon. The lowest zero that is sharp, or has little loss, is the plasmon at 13.73 eV.", "Up to 8 eV, the mean ε₂ of the transitions between bands has local peaks of 24 at 1.0 eV and 8.4 at 4.8 eV. For light polarised in the direction in which the crystal conducts best, the ε₂ of the transitions between bands is already over 1 at 0.3 eV, the lowest energy that is looked at, so no onset is given. A clear window, in which it stays under 1 just above the plasmon, is looked for only where the plasmon lies under 5 eV.", "At 633 nm, by axis, ε is −0.40 + 4.9i along b, 0.79 + 4.3i along c and 6.7 + 5.0i along a. Depending on the polarisation, the reflectance runs from 25 to 33%, a contrast of 7 points by the unrounded values.", "Between 0.5 and 5 eV, a small sphere of it in water absorbs with its most prominent peak at 1.86 eV, where its cross-section for each volume is 24 μm² per μm³ and ε is −1.0 + 5.1i for the polarisation that absorbs most. By 5 eV that cross-section has risen further, to 50. The sphere's plasmon needs ε₁ near −3.5 and a small ε₂.", "From 5.39 eV to 7.38 eV, ε₁ is negative for one polarisation and positive for another, and that is the widest of several such stretches. But to count as hyperbolic it has to be larger in size than ε₂ in both, and no such range is 0.05 eV wide. Within that stretch it comes nearest at 6.96 eV, where ε is −1.1 + 4.4i at 7° from a and 1.3 + 5.2i nearly perpendicular to the ab plane.", "The remaining notes are on the crystal's structure and ground state.", "Only some starts reach its moments, and DFT often gives such a metal moments that the real one lacks, so this one's may not be real."]}, "run_times": {"this_property": ["r²SCAN single point with independent-particle optics (6 atoms, 882 k-points, 51 empty bands, spin-polarised): 9.2 min on 16 vCPUs (AMD EPYC)."]}}